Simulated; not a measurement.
{"formula": "CuAlSe2", "space_group": "P-4m2", "property": "Seebeck coefficient against doping and temperature", "of": {"carriers": "electrons"}, "method": {"name": "Boltzmann equation at a constant relaxation time, on r²SCAN's bands with spin–orbit coupling and without rVV10", "program": "The DFT code and BoltzTraP2 26.3.1", "known_error": "In our only tests with gaps over 1 eV in r²SCAN, on three oxides and TiCoSb, whose gaps reach 2.2 eV, it fell short of all 14 measured coefficients, typically by a third."}, "notes": ["BoltzTraP2 interpolated the bands from 193 k-points that symmetry leaves distinct, and misses further points near the edges by about 1 meV.", "Each mass is that of one parabolic band with as many electrons and the same conductivity or Seebeck coefficient.", "The values without an axis are for grains of all orientations side by side.", "While one sign of carrier conducts, the coefficient depends on how the relaxation time changes with energy, and not on its length. The second set of values has scattering in proportion to the density of states, which in doped crystals missed measurements by more, nearly always falling short, and sometimes had the wrong sign.", "Doping only moves the Fermi level in the static crystal's bands, which is crude at 10²¹ per cm³. Phonon drag and polarons are left out, and whether the crystal can be so doped or so heated isn't calculated.", "The remaining notes are on the crystal's structure and ground state.", "r²SCAN+rVV10 puts Cu's and Ag's filled d levels too high, so such a compound's gap is typically 0.6 to 1.1 eV too narrow, and can close."], "caution": "Some of these results are doubtful; see the notes after them.", "values": {"net_doping_per_cm3": [1e+18, 1e+19, 1e+20, 1e+21], "seebeck_coefficient_microvolt_per_K": {"300 K": [-305, -130, -36, null], "600 K": [-398, -209, -77, null], "900 K": [-462, -270, -127, null]}, "seebeck_coefficient_with_scattering_by_density_of_states_microvolt_per_K": {"300 K": [-254, -90, -11, null], "600 K": [-341, -155, -23, null], "900 K": [-392, -200, -42, null]}, "seebeck_coefficient_by_axis_microvolt_per_K": {"a": {"300 K": [-306, -131, -37, null], "600 K": [-399, -210, -78, null], "900 K": [-463, -272, -129, null]}, "c": {"300 K": [-304, -128, -34, null], "600 K": [-395, -206, -74, null], "900 K": [-457, -265, -122, null]}}, "conductivity_over_relaxation_time_1e18_per_ohm_m_s": {"300 K": [0.12, 1.1, 9.0, null], "600 K": [0.11, 1.1, 8.7, null], "900 K": [0.1, 0.99, 8.3, null]}, "conductivity_over_relaxation_time_by_axis_1e18_per_ohm_m_s": {"a": {"300 K": [0.14, 1.3, 10, null], "600 K": [0.13, 1.2, 10, null], "900 K": [0.12, 1.1, 9.7, null]}, "c": {"300 K": [0.086, 0.81, 6.0, null], "600 K": [0.078, 0.75, 5.8, null], "900 K": [0.07, 0.68, 5.5, null]}}, "undoped_seebeck_coefficient_microvolt_per_K": {"900 K": -486}, "undoped_seebeck_coefficient_with_scattering_by_density_of_states_microvolt_per_K": {"900 K": -841}, "undoped_seebeck_coefficient_by_axis_microvolt_per_K": {"a": {"900 K": -442}, "c": {"900 K": -647}}, "undoped_conductivity_over_relaxation_time_1e18_per_ohm_m_s": {"900 K": 0.00046}, "undoped_conductivity_over_relaxation_time_by_axis_1e18_per_ohm_m_s": {"a": {"900 K": 0.00055}, "c": {"900 K": 0.00029}}, "undoped_carriers_of_each_sign_per_cm3": {"900 K": 3600000000000000.0}, "fermi_level_above_the_conduction_band_bottom_eV": {"300 K": [-0.02, 0.06, 0.29, null], "600 K": [-0.11, 0.03, 0.28, null], "900 K": [-0.22, -0.03, 0.25, null]}, "conductivity_mass_in_electron_masses": {"300 K": [0.24, 0.25, 0.31, null], "600 K": [0.26, 0.26, 0.32, null], "900 K": [0.28, 0.29, 0.34, null]}, "seebeck_mass_in_electron_masses": {"300 K": [0.23, 0.23, 0.26, null], "600 K": [0.24, 0.24, 0.29, null], "900 K": [0.26, 0.27, 0.35, null]}, "highest_power_factor_over_relaxation_time_1e10_W_per_m_K2_s": {"300 K": 3.2, "600 K": 13, "900 K": 35}, "doping_at_that_power_factor_per_cm3": {"300 K": 3e+20, "600 K": 4e+20, "900 K": 4e+20}, "seebeck_coefficient_at_that_power_factor_microvolt_per_K": {"300 K": -38, "600 K": -74, "900 K": -112}, "with_a_coefficient_of_at_least_100_microvolt_per_K": {"highest_power_factor_over_relaxation_time_1e10_W_per_m_K2_s": {"300 K": 1.9, "600 K": 5.4}, "doping_at_that_power_factor_per_cm3": {"300 K": 9e+18, "600 K": 3e+19}, "seebeck_coefficient_at_that_power_factor_microvolt_per_K": {"300 K": -135, "600 K": -130}}, "gap_of_these_bands_eV": 1.51}, "structure": {"cell": {"a": 3.868, "c": 5.691}, "sites": [["Cu", "1a", 0, 0, 0], ["Al", "1b", 0.5, 0.5, 0], ["Se", "2g", 0, 0.5, 0.2667]], "relaxed_in": "r²SCAN+rVV10", "starting_structure": "a calculated one from the Alexandria database"}, "ground_state": {"method": "r²SCAN+rVV10", "program": "dft", "energy_above_hull_meV_per_atom": 100, "magnetic_order": "none"}, "notes_on_the_results": {"notes": ["The bands have a gap of 1.51 eV, against a gap of 1.57 eV without spin–orbit coupling.", "Within 0.3 eV of their bottom, the conduction bands have minima at Γ (one valley).", "The undoped values hang on the gap, and the coefficient above all on the assumption that electrons and holes have the same relaxation time. At 900 K they hold only for a perfect crystal, since a real one's defects can outnumber so few carriers. At 900 K the coefficient can be tens of μV/K off, since the sums count no state over 18 kT from the Fermi level. At 300 and 600 K the gap is too wide for the sums to give them.", "A null Seebeck coefficient at one doping is where the Fermi level would lie over 0.5 eV beyond the gap, which wasn't calculated.", "The highest power factor is sought among the dopings of 10¹⁷ to 10²¹ per cm³ that give the coefficient the carriers' own sign, and leave the Fermi level within 0.5 eV of the gap. At 300, 600 and 900 K it is still rising at one of those limits. At 300 and 600 K its coefficient is under 100 μV/K in size, so the carriers' own conduction of heat would leave a poor thermoelectric.", "The remaining notes are on the crystal's structure and ground state.", "The crystal lies 100 meV per atom above another structure of this formula, a measured one (COD 1542202) in space group I-42d."]}, "run_times": {"this_property": ["r²SCAN single point, 2 runs (4 atoms): 10 s (100 k-points) and 10 s (490 k-points) on 4 vCPUs (AMD EPYC).", "r²SCAN single point with band energies, 2 runs (4 atoms, 100 k-points): 4 s (bands at 3 k-points) and 6 s (bands at 88 k-points) on 4 vCPUs (AMD EPYC).", "r²SCAN+SOC single point with band energies, 3 runs (4 atoms, 100 k-points): from 15 s (bands at 60 k-points) to 22 s (bands at 90 k-points) on 4 vCPUs (AMD EPYC), summing to 55 s.", "BoltzTraP2, band interpolation and Boltzmann transport (4 atoms, 12 bands, 193 irreducible k-points): 6 s on 4 vCPUs (AMD EPYC).", "BoltzTraP2, band interpolation and search for valleys (4 atoms, 12 bands, 193 irreducible k-points): 3 s on 4 vCPUs (AMD EPYC).", "Together these used 6.3 vCPU-minutes."]}}